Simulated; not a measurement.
{"formula": "FeNi2", "space_group": "C2/m", "property": "plasma frequency and Fermi velocity", "method": {"name": "r²SCAN", "program": "The DFT code and BoltzTraP2 26.3.1", "known_error": "In our tests on 28 metals, its plasma frequencies missed the measured ones by 13% in the median and were mostly too high, most of all in the magnets Fe and FeSn, at 1.7 and 2.6 times the measured."}, "notes": ["BoltzTraP2 interpolated the bands from 845 irreducible k-points. The sums over the Fermi surface are at 300 K, without spin–orbit coupling. The plasma frequency is Drude's, unscreened. All electrons are taken to have one mean free path λ, which isn't calculated. Correlations that make electrons heavier are left out.", "These are the figures of the magnetic order that is given, and can change much with that order.", "The remaining notes are on the crystal's structure and ground state.", "r²SCAN puts the magnetic metals Cr, Fe and Co too low in energy beside many of their compounds, so one that has been made can seem unstable, most of all where that element is among its competing phases.", "r²SCAN can give a metal moments that are too large, or that the real one lacks, and can choose the wrong order."], "structure": {"cell": {"a": 9.239, "b": 2.496, "c": 5.962, "beta": 106.29}, "sites": [["Fe", "4i", 0.0297, 0, 0.2954], ["Ni", "4i", 0.3094, 0, 0.3649], ["Ni", "4i", 0.3583, 0, 0.9726]], "relaxed_in": "r²SCAN", "starting_structure": "a calculated one from the Alexandria database"}, "values": {"plasma_frequency_eV": 6.43, "rms_fermi_velocity_1e5_m_per_s": 4.76, "resistivity_times_mean_free_path_1e-16_ohm_m2": 7.5, "lowest_plasma_frequency_eV": 5.63, "highest_plasma_frequency_eV": 7.62, "resistivity_times_mean_free_path_along_best_axis_1e-16_ohm_m2": 4.34, "resistivity_times_mean_free_path_along_worst_axis_1e-16_ohm_m2": 12.8, "spin_polarisation_of_current_percent": 61}, "ground_state": {"method": "r²SCAN", "program": "dft", "energy_above_hull_meV_per_atom": 72, "magnetic_order": "ferromagnetic"}, "notes_on_the_results": {"notes": ["The plasma frequency is 7.62 eV along b, 5.84 at 17° from [101] and 5.63 at 9° from [10−1], with a root mean square of 6.43.", "The resistivity times λ is 4.34 × 10⁻¹⁶ Ω m² along b, 10.9 at 23° from the normal to the ab plane and 12.8 at 5° from [10−1], with a harmonic mean of 7.50.", "The mean plasma frequency is 5.76 eV for the majority spin and 2.85 eV for the minority spin, which add in squares. In these sums the two spins have 0.13 and 0.63 states per eV and atom, with root-mean-square velocities of 10.2 and 2.32 × 10⁵ m/s. With one relaxation time, the current's spin polarisation is 61%, in favour of the majority spin.", "The remaining notes are on the crystal's structure and ground state.", "Another structure of this formula, one from Alexandria in space group I4_1/amd, lies 56 meV per atom below the crystal."]}, "run_times": {"this_property": ["r²SCAN single point with band energies, 4 runs (6 atoms, 1,536 k-points, spin-polarised): from 25 s (bands at 422 k-points) to 40 s (bands at 423 k-points) on 16 vCPUs (Intel Xeon), summing to 1.9 min.", "BoltzTraP2, band interpolation and Boltzmann transport, 2 runs (6 atoms, 14 bands): 30 s (314 irreducible k-points) and 31 s (845 irreducible k-points) on 4 vCPUs (AMD EPYC).", "Together these used 35 vCPU-minutes."]}}